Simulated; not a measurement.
{"formula": "PdZrF6", "space_group": "R-3", "property": "surface energy and band edges", "of": {"face": "(0 0 0 1)", "termination": "half a plane of Pd, with 3 F at 1.29 Å beneath it as cut"}, "method": {"name": "r²SCAN on a slab, with HSE06 for the band edges that are marked so", "program": "dft", "known_error": "Magnets with a gap are untested, and on ten faces of other crystals ionisation energies were on average 0.8 eV too low in r²SCAN and 0.4 eV off in HSE06, and up to 1.7 and 1.1 too low."}, "notes": ["The slab was started in the crystal's magnetic order, and no other was tried at the face.", "The band edges are the crystal's own, and leave out the face's states in the gap.", "The moments are sizes, for each element's outermost atoms, however deep those lie. Each is within a sphere whose radius is about 0.4 of its atom's shortest bond, so a change in that bond at the face changes the value by that alone.", "The cut leaves half of one plane on each side, and a face that ends in a whole plane can have very different values.", "The cut breaks 12.0 Pd–F (2.17 Å) bonds per nm², for the two new faces together.", "The slab's atoms weren't shaken in DFT, so any distortion that orders the orbitals at the face may have been missed. In our tests with a U on six faces whose ions have a choice of orbitals, shaking lowered two surface energies, by 12 and 23%.", "The slab is bare and stoichiometric. A learned potential (PET-OMat) chose its cut and starting positions, from which r²SCAN relaxed it, with its middle held. A reconstruction may have been missed.", "The remaining notes are on the crystal's structure and ground state.", "r²SCAN can choose the wrong magnetic order, or give one to a crystal that really has none."], "caution": "Some of these results are doubtful; see the notes after them.", "structure": {"cell": {"a": 5.379, "c": 14.744}, "sites": [["Pd", "3a", 0, 0, 0], ["Zr", "3b", 0, 0, 0.5], ["F", "18f", 0.0121, 0.3808, 0.2461]], "relaxed_in": "r²SCAN", "starting_structure": "a calculated one from the Materials Project", "slab": {"atoms": 80, "thickness_A": 24.6, "surface_cell": {"a": 5.38, "b": 9.32, "gamma": 90.0}}}, "values": {"surface_energy_J_per_m2": 0.48, "ionisation_energy_eV": 8.23, "electron_affinity_eV": 5.68, "ionisation_energy_hse06_eV": 9.38, "electron_affinity_hse06_eV": 5.01, "gap_at_face_eV": 1.98, "filled_surface_states_above_valence_top_eV": 0.34, "empty_surface_states_below_conduction_bottom_eV": 0.23, "tensile_surface_stress_averaged_over_directions_N_per_m": 0.0, "outer_atoms_move_out_from_slab_middle_A": {"Pd": -1.2}, "moment_within_spheres_of_topmost_atoms_μB": {"Pd": 0.0}, "their_moment_within_spheres_in_the_crystal_μB": {"Pd": 1.47}}, "ground_state": {"method": "r²SCAN", "program": "dft", "energy_above_hull_meV_per_atom": 40, "magnetic_order": "antiferromagnetic"}, "notes_on_the_results": {"notes": ["Relaxing forms new Pd–F bonds of 1.99 Å in place of severed ones.", "It moves Pd atoms by up to 1.3 Å, so the values are of a face that has rearranged, and may no longer end as it was cut.", "The remaining notes are on the crystal's structure and ground state.", "Without a U, the gap in r²SCAN of a compound with moments on an open d shell can be several times too narrow."]}, "run_times": {"this_property": ["The learned potential PET-OMat, first guess at the structure, which DFT may not use (16 atoms): 13 s on 4 vCPUs (AMD EPYC).", "The learned potential PET-OMat, screening and relaxations of candidate slabs, 4 runs: from 77 s (at most 96 atoms, 1 face) to 11 min (at most 96 atoms, 13 faces) on 16 vCPUs, summing to 18 min.", "r²SCAN relaxation in a fixed cell, 6 runs (6 k-points, spin-polarised, cell with vacuum): from 45 s (48 atoms, 6 steps) to 1.9 min (96 atoms, 5 steps) on 16 vCPUs (AMD EPYC), summing to 8.2 min.", "r²SCAN single point, 12 runs (spin-polarised): from 9 s (16 atoms, 60 k-points) to 2.6 min (80 atoms, 12 k-points, cell with vacuum) on 16 vCPUs (AMD EPYC), summing to 11 min.", "r²SCAN single point with band energies, 3 runs (bands at 22 k-points, spin-polarised, cell with vacuum): from 2.9 min (80 atoms, 8 k-points) to 4.9 min (80 atoms, 12 k-points) on 16 vCPUs (AMD EPYC), summing to 12 min.", "r²SCAN single point with band energies (16 atoms, 32 k-points, bands at 1 k-point, spin-polarised): 16 s on 4 vCPUs (AMD EPYC).", "HSE06 single point with band energies (16 atoms, 32 k-points, bands at 3 k-points, spin-polarised): 48 s on 16 vCPUs (AMD EPYC).", "HSE06 single point, 2 runs (48 atoms, 6 k-points, spin-polarised, cell with vacuum): 42 to 50 min each on 16 vCPUs (AMD EPYC).", "HSE06 single point, unfinished (64 atoms, 6 k-points, spin-polarised, cell with vacuum): 5.0 h on 16 vCPUs (AMD EPYC).", "Together these used 118 vCPU-hours.", "These runs were for 3 cuts of its faces together."]}}